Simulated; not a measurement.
{"formula": "BaTiO3", "space_group": "R3m", "property": "point defect", "of": {"defect": "Co on Ti's site"}, "method": {"name": "r²SCAN supercell at one k-point, searched from several starting structures in PBEsol, relaxed in VASP, given its energies by single points in our DFT code, corrected for its size, and set against HSE06's band edges, with VASP's changes of energy in a larger supercell of 130 atoms", "program": "VASP 6.6.1 for the supercells' structures, with our DFT code for their energies, our DFT code for the band edges and the permittivity, and pydefect 0.10.1 for the correction", "known_error": "Twenty-nine levels of Ti to Cu, nearly all in tetrahedral semiconductors, were 0.2 eV from measured ones on average, but both in gaps of over 3.5 eV were 0.8 too high; formation energies were 0.5 eV off for Schottky and Frenkel pairs, nearly all in halides, and a like calculation of neutral oxygen vacancies was 0.8 eV off; those tests had no larger supercell. This method failed a later check on 3d metals on a host atom's site, though it would have passed without the cases in Ge. It missed 8 of 35 measured levels, and we allowed at most a fifth. With each missed one put at a band edge, it was off by 19% of the gap on average, and a guess of mid-gap by 23%. That leaves out 10 more, which it hadn't been run for. Of the 19 in hosts other than Ge it missed 1, and was off by 10%, against that guess's 24%. All those tests but the oxygen vacancies' had VASP's energies for the supercells, and not our DFT code's. The cells weren't relaxed again in our DFT code, which would usually change the energies only slightly. A capture's relaxation and emission peak are more sensitive to that."}, "notes": ["Charges from +3 to −3 were calculated, in a supercell of 60 atoms whose images lie 9.8 Å apart. There, at one mean-value k-point, away from Γ, VASP relaxed 50 defect structures with PBEsol, and then, with r²SCAN, the best at each charge that the defect held. A relaxation stops, often at its first step in the second functional, once it is predicted to gain under 4 meV more in the first or 8 meV in the second, and that gain is counted. One that runs out of steps may have up to 50 meV left. The size correction (after Kumagai and Oba) uses a static permittivity of 24 to 46 by axis.", "Its structure at a charge of +2 isn't described here, and may differ by bonds that are broken or made. Only the nearest neighbours are listed, so longer bonds may be left out. In such a compound of Ti, HSE06's gap may be too wide as well as too narrow, and the levels' depths err with it. The edges' error also passes into the formation energies of charged states, and of those with a shallow or localised carrier.", "The remaining notes are on the crystal's structure and ground state.", "The gap in r²SCAN is typically 20 to 30% too narrow, by our tests."], "caution": "Some of these results are doubtful; see the notes after them.", "values": {"host_band_gap_eV": 3.96, "stable_charges": null, "transition_levels": [{"charges": "+2/+1", "above_valence_band_eV": null, "below_conduction_band_eV": null}, {"charges": "+1/0", "above_valence_band_eV": null, "below_conduction_band_eV": null}, {"charges": "0/-1", "above_valence_band_eV": 1.4, "below_conduction_band_eV": 2.57}, {"charges": "-1/-2", "above_valence_band_eV": 2.08, "below_conduction_band_eV": 1.88}, {"charges": "-2/-3", "above_valence_band_eV": 3.48, "below_conduction_band_eV": 0.48}], "formation_energy_with_fermi_level_at_valence_band_top_eV": {"+2": null, "+1": null, "0": 1.16, "-1": 2.56, "-2": 4.64, "-3": 8.12}, "formation_energy_with_fermi_level_in_mid_gap_eV": 0.58, "growth_for_these_energies": {"favours_the_defect": "most", "chemical_potentials_from_elements_at_0_K_eV": {"Co": -1.99, "Ti": -8.77}, "in_equilibrium_with": ["solid BaCoO₃ from the Materials Project"]}, "unpaired_electrons": {"+2": 3, "+1": null, "0": 5, "-1": 4, "-2": 3, "-3": 2}, "capture_of_a_carrier": {"charge_before": -2, "captures": "hole", "zero_phonon_line_eV": 2.08, "relaxation_energy_eV": 0.72, "mean_phonon_energy_meV": 64, "huang_rhys_factor": 11.2, "classical_barrier_to_nonradiative_capture_eV": 0.64, "emission_peak_if_radiative_eV": 1.36, "emission_width_at_300_K_eV": 0.55}}, "structure": {"cell": {"a": 5.68, "c": 6.994}, "sites": [["Ba", "3a", 0, 0, 0], ["Ti", "3a", 0, 0, 0.4865], ["O", "9b", 0.1635, 0.8365, 0.3496]], "relaxed_in": "r²SCAN", "starting_structure": "a measured one from the Crystallography Open Database"}, "ground_state": {"method": "r²SCAN", "program": "our DFT code", "energy_above_hull_meV_per_atom": 0, "magnetic_order": "none"}, "notes_on_the_results": {"notes": ["Aligned by the mean electrostatic potential, HSE06's valence-band top lies 0.71 eV below r²SCAN's, and its conduction-band bottom 0.42 eV above r²SCAN's, whose gap is 2.82 eV with the supercell's settings. Unless it is said below, a deep level stays put while those edges move, so its depth changes by that edge's shift.", "The formation energies and levels are from single points in our DFT code with r²SCAN, at the same k-point, on the structures that VASP relaxed: the perfect cell's and the defect's at charges of +3, +2, +1, 0, −1, −2 and −3. The elements' energies are our DFT code's too, as the chemical potentials are. The structures, the spins, the orbitals that decide which states count, the changes in the larger supercell and the relaxation that follows a capture are VASP's. So are r²SCAN's own gap and band edges above, and the energy by which the perfect crystal traps a carrier, which therefore compares only roughly with the energies here.", "With r²SCAN, VASP also relaxed the states that are stable or nearly so in a larger supercell, of 130 atoms whose images lie 12.7 Å apart, and corrected them likewise. That changed their energies by +0.41 eV at +3, +0.05 eV at +1, 0.00 eV at 0, +0.04 eV at −1, +0.17 eV at −2 and +0.18 eV at −3. The results include those changes, while the structures, the relaxation that follows a capture and the energy of any state that wasn't run there are the first cell's. A still larger cell might move (+2/+1) and (−1/−2) by up to as much again, either way.", "Not every state passed its checks in the larger supercell: at a charge of +2, not every run there finished and came to rest. So that cell gives no settled energy at a charge of +2. Any figure for that charge is only rough, and takes its change from the nearest states that passed, as +0.23 eV at +2. That leaves the list of stable charges and the levels (+2/+1) and (+1/0) unsettled.", "The structure changes from the first supercell to the larger, by about 0.3 Å at a charge of +3. So the energy at such a charge is that of the new form, while any structure that is described for it is the first cell's, which a larger crystal may not have.", "At so high a charge as +3, a cell of twice the volume isn't known to be more accurate than the first, so what rests on its change there is less sure.", "At a charge of −1, with four unpaired electrons and 76% of the atoms' spin on one Co, it has 6 O at 1.83 to 2.15 Å, where Ti had 6 O at 1.87 to 2.16 Å. At a charge of −2, with three unpaired electrons and 88% of the atoms' spin on one Co, it has 6 O at 2.12 Å, where Ti had 6 O at 1.87 to 2.16 Å. At a charge of 0, with five unpaired electrons and 65% of the atoms' spin on one Co, it has 6 O at 1.85 to 2.24 Å, where Ti had 6 O at 1.87 to 2.16 Å. At a charge of +1, with four unpaired electrons and 64% of the atoms' spin on one Co, it has 6 O at 1.78 to 2.28 Å, where Ti had 6 O at 1.87 to 2.16 Å. At a charge of −3, with two unpaired electrons and 76% of the atoms' spin on one Co, it has 6 O at 2.13 Å, where Ti had 6 O at 1.87 to 2.16 Å.", "At a charge of +3 it or the atoms near it can rearrange, but the best such structure that was found didn't come out stable: it has 6 O at 1.74 to 2.15 Å, where Ti had 6 O at 1.87 to 2.16 Å, and lies 0.3 Å off the site, and 2 O atoms have moved 0.7 Å towards the defect's site, and two O have formed a bond of 1.48 Å.", "At a charge of −2 the defect can capture a hole from the valence-band top, which frees 2.08 eV. The atoms then move, by 1.8 amu^½ Å in mass-weighted distance, and give 0.72 eV to phonons, so the emission peaks at 1.36 eV. Of that relaxation, 0.22 eV is the correction for the cell's size, mostly for the ions' polarisation beyond it. The motion and its forces are only those within the cell. By the forces that set off that motion, the phonons' mean energy is 64 meV, and so the Huang–Rhys factor is 11. That makes the band 0.51 eV wide at half its height in the cold, and 0.55 eV at 300 K. The two states' parabolas cross 0.64 eV up, which is the classical barrier to capture without light. Any error in HSE06's gap passes into these energies. Stiff modes rule the phonons' mean energy, so the Huang–Rhys factor is a lower bound. This isn't the light of a transition within Co's own d or f shells, which wasn't calculated. The hole is taken from its band's edge, though by this method it first traps itself in this crystal, by 0.29 eV, which would lower the zero-phonon line by as much. In our tests in GaN, this method's emission peaks were 0.15 to 0.9 eV too low.", "Where Co has a partly filled d or f shell, its levels are less sure, since r²SCAN misplaces such a shell. The spin isn't settled, since in the first supercell, with two unpaired electrons the charge of +1 lies only about 0.01 eV higher than with four. At a charge of +3 a state with four unpaired electrons lay lowest in PBEsol, but had some of its charge in a band. So the one that was kept, with no unpaired electrons, may be an excited state, and that charge more stable than it seems.", "This method gives each carrier all of its band edge's move from r²SCAN to HSE06, or none of it, though a carrier may really take a part. Carriers that several atoms near the defect share, or that spread widely only in the larger supercell, are given none, which may leave the calculated state too low at a charge of +3, +2, +1 and 0. So the energy at a charge of +3, +2 or +1 turns on that, and isn't settled. That leaves the same results unsettled.", "These numbers aren't settled, and are only for information. The charges that came out stable are +2, +1, 0, −1, −2 and −3. Counted from the valence-band top, the runs put the level (+2/+1) at 0.81 eV and the level (+1/0) at 1.05 eV.", "O₂ is taken as no richer than at 1000 K and 1 bar, and all else is at 0 K. With the Fermi level less than 1.64 eV below the conduction-band bottom its energy is below zero, so it would form until it had pushed the Fermi level back.", "At one or more charges, the potentials at the distant atoms, on which the correction for the supercell's size is aligned, disagree among themselves. So that correction is unusually uncertain there, and the values that it's likeliest to spoil aren't given."]}, "run_times": {"this_property": ["Our DFT code, r²SCAN single point, 10 runs: from 6 s (5 atoms, 128 k-points) to 46 s (60 atoms, 1 k-point, spin-polarised, charged cell) on 4 vCPUs, summing to 4.4 min.", "Our DFT code, HSE06 single point with band energies (5 atoms, 128 k-points, bands at 2 k-points): 14 s on 16 vCPUs (AMD EPYC).", "Our DFT code, r²SCAN single point with band energies (5 atoms, 250 k-points, bands at 4 k-points): 6 s on 4 vCPUs (AMD EPYC).", "Our DFT code, r²SCAN DFPT Γ-point phonons, permittivity and Born charges with their ground state (5 atoms, 128 k-points, further k-points of its own for the field's response): 19 s on 4 vCPUs (AMD EPYC).", "pydefect, finite-size charge corrections, 64 runs: 2 to 3 s each on 4 vCPUs, summing to 2.6 min.", "Its runs, timed or not, include those on the perfect crystal, and any on an element, but not those behind its hull of competing phases."]}}